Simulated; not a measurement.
{"formula": "EuCrO4(OH)", "space_group": "P2_1/c", "property": "effective masses", "method": {"name": "r²SCAN without spin–orbit coupling or phonons, as the bare bands' conductivity masses, averaged over each edge's carriers at 300 K", "program": "The DFT code and BoltzTraP2 26.3.1"}, "notes": ["A carrier's mass is the harmonic mean over directions.", "The distance to the next band is the least at one k-point, among the states within 0.1 eV of the edge.", "A density-of-states mass is that of one band with both spins which would hold as many carriers.", "Spin–orbit coupling on its heavy atoms can change the masses markedly.", "The moments are held in their order, which a real crystal may have lost at 300 K. Another order, even of nearly the same energy, can halve or double a heavy mass.", "Coordinates of k are in the reciprocal axes of the conventional cell.", "The remaining notes are on the crystal's structure and ground state.", "r²SCAN puts Eu's filled 4f levels too high, which narrows the gap of a compound of divalent Eu or closes it, and its volume can be 5% too small. It also binds trivalent Eu too weakly, by about 0.6 eV for each Eu atom beyond its usual error, in our test against measurement.", "Beside the open 4f shell of trivalent Ce, Eu or Yb, the gap in r²SCAN usually opens at the 4f levels, and was 4 to 8 times too narrow in our tests on five oxides.", "r²SCAN can choose the wrong magnetic order, or give one to a crystal that really has none."], "caution": "Some of these results are doubtful; see the notes after them.", "values": {"electron_mass_mₑ": 38, "electron_masses_by_direction_mₑ": {"at 6° from a": 27, "at 6° from the normal to the ab plane": 45, "along b": 50}, "electron_density_of_states_mass_mₑ": 9.1, "effective_density_of_conduction_states_at_300_K_per_cm3": 6.8e+20, "conduction_bottom_at": "Γ", "distance_to_the_next_conduction_band_of_its_spin_eV": 0.0, "distance_to_the_conduction_bottom_of_the_other_spin_eV": 2.22, "hole_mass_mₑ": 32, "hole_masses_by_direction_mₑ": {"at 11° from c": 23, "along b": 37, "at 11° from the normal to the bc plane": 41}, "hole_density_of_states_mass_mₑ": 15, "effective_density_of_valence_states_at_300_K_per_cm3": 1.5e+21, "valence_top_at": "near k = (0.28, 0, −0.46)", "distance_to_the_next_valence_band_of_its_spin_eV": 0.0, "distance_to_the_valence_top_of_the_other_spin_eV": 0.11}, "structure": {"cell": {"a": 8.318, "b": 11.513, "c": 11.387, "beta": 132.95}, "sites": [["Eu", "4e", 0.2127, 0.0591, 0.3441], ["Eu", "4e", 0.2679, 0.5741, 0.1849], ["Cr", "4e", 0.1321, 0.1741, -0.0005], ["Cr", "4e", 0.4019, 0.6902, 0.5395], ["O", "4e", 0.0315, 0.5498, 0.9031], ["O", "4e", 0.0561, 0.5909, 0.6528], ["O", "4e", 0.0949, 0.1886, 0.439], ["O", "4e", 0.1277, 0.1706, 0.1406], ["O", "4e", 0.2148, 0.6197, 0.3679], ["O", "4e", 0.2977, 0.7418, 0.6096], ["O", "4e", 0.3715, 0.1283, 0.0772], ["O", "4e", 0.4002, 0.1015, 0.8255], ["O", "4e", 0.4805, 0.0092, 0.6266], ["O", "4e", 0.4969, 0.7003, 0.0115], ["H", "4e", 0.0404, 0.121, 0.6563], ["H", "4e", 0.4589, 0.5813, 0.8133]], "relaxed_in": "r²SCAN", "starting_structure": "a calculated one from the Materials Project"}, "ground_state": {"method": "r²SCAN", "program": "dft", "energy_above_hull_meV_per_atom": 0, "magnetic_order": "ferromagnetic", "kind_of_order_is_decided_in_this_method": false}, "notes_on_the_results": {"notes": ["HSE06 puts the valence top at Γ, so the holes' masses may differ from these.", "The gap of these bands, 0.56 eV, is well under HSE06's, 3.17, so their edges may be other states than the real ones, or have other shapes.", "A check of the slopes at some points suggests that the interpolation makes the holes about 11% too heavy.", "The remaining notes are on the crystal's structure and ground state.", "Its Eu has a moment of about 6 μB, which marks it as trivalent, or nearly so. The real trivalent ion has no moment in its ground state, since its orbital moment, which is left out here, cancels its spin. r²SCAN also puts its one empty majority-spin 4f level at or just above the Fermi level, which closes any real gap or makes it far too narrow.", "The magnetic order is undecided, since the lowest states are too close to rank with confidence."], "on_the_method": {"known_error": "We have no test on magnets or on bands as narrow as its electrons' and holes', whose masses depend strongly on the functional, and whose real carriers often hop as small polarons."}}, "run_times": {"this_property": ["r²SCAN single point with band energies, 10 runs (64 atoms, 60 k-points, spin-polarised): from 91 s (bands at 10 k-points) to 7.9 min (bands at 80 k-points) on 16 vCPUs, summing to 46 min.", "BoltzTraP2, band interpolation and Boltzmann transport (64 atoms, 53 bands, 160 irreducible k-points): 9 s on 4 vCPUs (AMD EPYC).", "Together these used 12 vCPU-hours."]}}